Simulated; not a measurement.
{"material": "amorphous Hf₅₈Si₃₂Lu₁₀ oxide", "family": "amorphous high-κ oxides", "design": {"base": "Hf", "second": "Lu", "second_percent": 10, "third": "Si", "third_percent": 32, "fourth": null, "fourth_percent": 0, "nitrogen": 0}, "nominal_atomic_percent": {"Hf": 19.66, "Lu": 3.39, "O": 66.1, "Si": 10.85}, "method": "One cell of this glass, which learned potentials quenched from the melt and DFT then relaxed. One cell's values scatter about the glass's. Springs kept the hot anions from pairing. So fast a quench leaves more disorder than a real glass has, and the composition may really crystallise or unmix. VASP then calculated the cells in r²SCAN+rVV10 at one k-point, without spin. A cell counts as relaxed if no force is over 0.15 eV/Å. A learned potential proposes how the ions follow a strain or a field, and directions in which it slides are pinned. That can leave one cell's modulus a fifth too high. The moduli are Voigt's averages, an upper bound. Neighbours are counted within 1.32 times the cation's usual distance to its three nearest anions, and their means are over the cations. The mean bond length averages each kind of bond's median. The formation energy is from the elements' crystals and molecules, whose runs had their own cutoff and k-meshes, with no correction. The electrons' responses are plain r²SCAN's. The spectrum is of independent electrons on a finer mesh, with the empty bands raised by HSE06's shift. Tauc's line is fitted where α is 30,000 to 200,000 per cm, and no gap is given where it ends well below the cells' lowest transitions. The index is at 633 nm, from ε∞ in a finite field, with that spectrum's dispersion.", "check_against_measurements": {"summary": "Against measurements on dense films and bulk glasses of oxides and oxynitrides, this method's mean error, and its root-mean-square error in a change, were: density 1% low and 5% (45 cases); Young's modulus 18% low and 21% (29 cases); index 1% high and 3% (34 cases); dielectric constant κ 3% low and 37% (76 cases); Tauc gap 13% low and 23% (31 cases, and 1 with no value). Over amorphous materials of all sorts, they were 1% high and 2% for 50 bond lengths, and 1% high and 13% for 53 coordination numbers. No formation energy or thermal conductivity was compared.", "properties": {"density": {"bar": "met", "least_change_taken_as_resolved": "12%"}, "Young's modulus": {"bar": "missed, with an error in a change of 21% (23% among films), against a bar of 11% and 64% for predicting no change", "least_change_taken_as_resolved": "26%"}, "refractive index": {"bar": "missed, with an error in a change of 4.1% among films, against a bar of 3.5% and 19% for predicting no change", "least_change_taken_as_resolved": "7%"}, "dielectric constant κ": {"bar": "missed, with an error in a change of 37% (45% among films), against a bar of 15% and 90% for predicting no change", "least_change_taken_as_resolved": "57%"}, "Tauc gap": {"bar": "missed, with an error in a change of 23%, against a bar of 9% and 39% for predicting no change", "least_change_taken_as_resolved": "26%"}, "mean bond length": {"bar": "missed, with an error in a change of 2.7% among films, against a bar of 2% and 22% for predicting no change", "least_change_taken_as_resolved": "4%"}, "mean coordination number": {"bar": "missed, with an error in a change of 13% (15% among films), against a bar of 10% and 69% for predicting no change", "least_change_taken_as_resolved": "17%"}}}, "atoms_in_the_cell": {"Hf": 20, "Lu": 4, "O": 68, "Si": 11}, "density_g_per_cm3": 7.012, "youngs_modulus_gpa": 126.514, "mean_coordination": 5.571, "mean_bond_length_angstrom": 2.016, "formation_energy_ev_per_atom": -3.45, "static_dielectric_constant": 11.514, "refractive_index": 1.878, "tauc_gap_ev": 5.89, "bulk_modulus_gpa": 101.455, "shear_modulus_gpa": 48.954, "electronic_dielectric_constant": 3.444, "hse06_gap_between_levels_at_gamma_ev": 5.638, "failures": [], "structure_from_the_learned_potential": {"cubic_cell_side_angstrom": 11.081, "positions_angstrom": {"Hf": [[4.761, 5.718, 5.98], [6.034, 2.623, 6.545], [6.044, 10.246, 0.643], [6.268, 4.191, 3.463], [9.757, 8.162, 1.875], [6.272, 10.385, 7.95], [0.267, 2.519, 0.385], [3.329, 4.049, 0.541], [6.567, 0.391, 4.363], [0.247, 10.695, 9.978], [7.473, 8.414, 4.952], [9.972, 11.028, 4.41], [9.247, 1.224, 7.986], [6.764, 6.106, 0.508], [3.714, 7.579, 0.898], [0.516, 5.254, 2.51], [1.448, 10.36, 2.209], [4.056, 8.553, 4.857], [3.72, 1.25, 9.819], [3.073, 9.366, 8.467]], "Lu": [[8.489, 8.666, 9.973], [10.503, 9.223, 7.253], [0.911, 7.505, 10.438], [8.716, 4.486, 5.727]], "O": [[5.264, 3.337, 1.879], [4.926, 8.481, 8.014], [10.518, 9.015, 11.031], [3.344, 7.093, 5.997], [1.604, 3.642, 1.596], [6.836, 5.747, 2.441], [5.478, 8.412, 1.076], [4.314, 2.304, 8.057], [10.409, 4.453, 4.231], [2.865, 9.938, 6.265], [5.77, 7.251, 5.052], [7.446, 0.792, 8.562], [10.227, 0.271, 6.496], [7.276, 8.504, 7.372], [2.331, 2.501, 10.598], [6.858, 7.138, 9.646], [9.574, 1.579, 0.865], [2.244, 1.57, 6.504], [8.399, 7.384, 0.616], [6.604, 9.775, 9.87], [8.089, 2.656, 6.821], [2.164, 11.036, 9.362], [1.931, 3.69, 7.975], [4.747, 5.863, 0.36], [1.151, 11.018, 4.52], [10.268, 3.746, 1.854], [9.718, 4.935, 7.484], [2.758, 0.885, 2.174], [3.256, 9.802, 3.312], [3.078, 8.076, 10.077], [5.419, 0.126, 2.635], [1.001, 9.017, 8.648], [8.18, 3.466, 3.597], [6.023, 0.65, 6.384], [8.18, 0.613, 3.02], [10.653, 1.443, 9.439], [5.787, 6.017, 7.63], [2.476, 5.159, 10.205], [1.809, 5.542, 4.054], [8.2, 8.417, 3.164], [5.741, 9.655, 4.81], [9.574, 10.285, 8.811], [2.712, 5.789, 1.74], [4.002, 3.777, 6.228], [10.302, 1.833, 3.856], [9.789, 7.5, 8.537], [5.994, 2.314, 4.552], [0.775, 0.413, 0.654], [3.709, 7.432, 3.178], [0.776, 5.997, 8.66], [0.111, 3.943, 10.077], [4.44, 10.868, 8.492], [11.076, 6.967, 6.348], [8.104, 10.457, 5.21], [10.673, 7.046, 3.48], [4.896, 2.836, 10.613], [11.063, 6.589, 1.087], [8.152, 10.321, 0.835], [10.593, 9.941, 2.721], [3.755, 0.792, 4.638], [1.92, 8.696, 1.196], [4.43, 0.049, 0.09], [6.935, 1.486, 0.777], [7.134, 4.155, 0.137], [10.007, 8.897, 5.196], [6.524, 4.531, 5.55], [8.696, 6.677, 5.307], [4.399, 5.031, 3.907]], "Si": [[2.426, 0.288, 5.496], [6.166, 2.934, 0.545], [10.506, 6.258, 7.763], [6.198, 7.453, 8.205], [10.184, 7.287, 4.992], [3.865, 0.239, 3.101], [3.171, 5.907, 3.336], [9.759, 3.246, 3.323], [3.045, 2.842, 7.161], [1.338, 4.531, 9.235], [8.348, 0.764, 1.388]]}}, "structure_relaxed_by_dft": {"cubic_cell_side_angstrom": 11.03, "positions_angstrom": {"Hf": [[4.7, 5.688, 5.959], [5.995, 2.622, 6.543], [6.018, 10.171, 0.65], [6.218, 4.16, 3.457], [9.71, 8.148, 1.853], [6.26, 10.33, 7.891], [0.268, 2.516, 0.372], [3.33, 4.012, 0.557], [6.531, 0.393, 4.372], [0.243, 10.666, 9.929], [7.426, 8.371, 4.95], [9.92, 10.973, 4.377], [9.198, 1.241, 7.953], [6.741, 6.072, 0.526], [3.708, 7.516, 0.887], [0.509, 5.236, 2.478], [1.458, 10.328, 2.193], [4.025, 8.517, 4.836], [3.709, 1.229, 9.778], [3.066, 9.327, 8.418]], "Lu": [[8.449, 8.62, 9.914], [10.458, 9.204, 7.208], [0.916, 7.477, 10.373], [8.672, 4.457, 5.688]], "O": [[5.237, 3.297, 1.868], [4.9, 8.439, 7.935], [10.465, 8.995, 10.973], [3.277, 7.06, 5.957], [1.599, 3.607, 1.604], [6.813, 5.724, 2.457], [5.486, 8.317, 1.077], [4.286, 2.296, 8.017], [10.358, 4.432, 4.195], [2.839, 9.898, 6.241], [5.72, 7.211, 5.052], [7.38, 0.83, 8.52], [10.193, 0.297, 6.463], [7.255, 8.43, 7.345], [2.32, 2.504, 10.533], [6.801, 7.097, 9.619], [9.542, 1.546, 0.873], [2.198, 1.562, 6.484], [8.357, 7.341, 0.62], [6.57, 9.742, 9.819], [8.056, 2.636, 6.764], [2.15, 11.001, 9.304], [1.923, 3.691, 7.938], [4.726, 5.789, 0.384], [1.141, 10.964, 4.483], [10.205, 3.75, 1.81], [9.696, 4.888, 7.457], [2.763, 0.926, 2.154], [3.25, 9.774, 3.293], [3.089, 8.045, 10.024], [5.416, 0.12, 2.63], [1.0, 8.991, 8.61], [8.132, 3.427, 3.559], [5.962, 0.659, 6.364], [8.159, 0.576, 3.034], [10.612, 1.473, 9.401], [5.708, 5.947, 7.632], [2.472, 5.161, 10.186], [1.772, 5.531, 4.052], [8.171, 8.41, 3.17], [5.708, 9.615, 4.826], [9.501, 10.272, 8.769], [2.677, 5.758, 1.737], [3.964, 3.744, 6.164], [10.287, 1.819, 3.79], [9.754, 7.46, 8.495], [5.966, 2.31, 4.543], [0.789, 0.424, 0.641], [3.701, 7.403, 3.153], [0.809, 5.99, 8.594], [0.106, 3.966, 10.04], [4.439, 10.815, 8.461], [0.011, 6.937, 6.302], [8.063, 10.406, 5.259], [10.618, 7.014, 3.437], [4.893, 2.792, 10.554], [11.0, 6.56, 1.056], [8.129, 10.225, 0.851], [10.556, 9.91, 2.687], [3.744, 0.8, 4.625], [1.916, 8.655, 1.194], [4.387, 11.027, 0.101], [6.908, 1.439, 0.782], [7.131, 4.115, 0.143], [10.0, 8.874, 5.139], [6.477, 4.525, 5.535], [8.664, 6.658, 5.298], [4.365, 5.011, 3.888]], "Si": [[2.404, 0.292, 5.468], [6.157, 2.897, 0.542], [10.475, 6.226, 7.713], [6.151, 7.392, 8.17], [10.151, 7.263, 4.949], [3.86, 0.267, 3.08], [3.133, 5.89, 3.333], [9.714, 3.225, 3.278], [3.015, 2.83, 7.118], [1.346, 4.531, 9.202], [8.323, 0.726, 1.399]]}}, "run_times": ["melt and quench on the learned potential PET-MAD-S 1.6 (with VASP's single points, to correct its pressure), 6 runs (98 to 103 atoms): 7,475 to 9,192 s each on 4 vCPUs (AMD EPYC).", "r²SCAN+rVV10 relaxation in VASP, 6 runs (98 to 103 atoms): 623 to 1,482 s each on 16 vCPUs (AMD EPYC, Intel Xeon).", "r²SCAN response to a field in VASP, 4 runs (98 to 103 atoms): 1,485 to 2,884 s each on 16 vCPUs (AMD EPYC, Intel Xeon).", "r²SCAN+rVV10 force constants in VASP, 4 runs (98 to 103 atoms): 871 to 1,420 s each on 16 vCPUs (AMD EPYC).", "r²SCAN+rVV10 elastic constants in VASP, 6 runs (98 to 103 atoms): 1,162 to 3,311 s each on 16 vCPUs (AMD EPYC).", "HSE06 levels in VASP, 4 runs (98 to 103 atoms): 309 to 534 s each on 16 vCPUs (AMD EPYC, Intel Xeon).", "r²SCAN optical spectrum in VASP, 4 runs (98 to 103 atoms): 914 to 1,498 s each on 16 vCPUs (AMD EPYC)."]}